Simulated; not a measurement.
{"formula": "OsSbSe", "space_group": "P2_1/c", "property": "self-trapping of a carrier as a small polaron", "of": {"carrier": "hole"}, "method": {"name": "r²SCAN supercell at one k-point, searched from several distortions in PBEsol, with the carrier's self-interaction avoided by taking its energy from an orbital of the distorted, neutral cell and its forces from a run with a twentieth of it", "program": "VASP 6.6.1, with our DFT code for the permittivities", "known_error": "In 34 cases in oxides and halides, of which only three were free holes, it agreed with measurement on whether a carrier traps itself."}, "notes": ["A starting distortion around a single atom was calculated for Os and Se, and for no other element. Much of the valence-band top lies on Os.", "The values leave out spin–orbit coupling.", "The remaining notes are on the crystal's structure and ground state.", "The gap in r²SCAN is typically 20 to 30% too narrow, by our tests.", "With spin–orbit coupling a gap in r²SCAN is usually too narrow, so it needn't be nearer the real one than the gap without."], "values": {"trapping_energy_eV": 0.0}, "structure": {"cell": {"a": 6.414, "b": 6.338, "c": 6.454, "beta": 112.8}, "sites": [["Os", "4e", 0.2131, 0.0053, 0.2001], ["Sb", "4e", 0.3553, 0.635, 0.121], ["Se", "4e", 0.1502, 0.1331, 0.8175]], "relaxed_in": "r²SCAN", "starting_structure": "a calculated one from the Materials Project"}, "ground_state": {"method": "r²SCAN", "program": "our DFT code", "energy_above_hull_meV_per_atom": 0, "magnetic_order": "none"}, "notes_on_the_results": {"notes": ["The supercell has 48 atoms, and its images lie 9.5 Å apart. In that cell, at one mean-value k-point, away from Γ, VASP relaxed five starting distortions with PBEsol, in which none bound the hole, and then the likeliest of them with r²SCAN. In r²SCAN, at that k-point, the undistorted cell's highest filled orbital is 81% on Os, 10% on Sb and 9% on Se, counting only what lies within spheres about the atoms.", "No self-trapped hole was found. From the likeliest starting structure it spread too far to count as localised in both functionals, even when the forces that it exerts on the atoms were artificially increased. So the trapping energy is given as 0. A large polaron, wider than the cell, isn't ruled out."]}, "run_times": {"this_property": ["Our DFT code, r²SCAN single point (12 atoms, 40 k-points): 10 s on 4 vCPUs (Intel Xeon).", "Our DFT code, r²SCAN DFPT Γ-point phonons, permittivity and Born charges with their ground state (12 atoms, 96 k-points, further k-points of its own for the field's response): 1.8 min on 16 vCPUs (Intel Xeon)."]}}